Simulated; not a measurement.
{"material": "amorphous SiO₂/largely crystalline HfO₂ with an oxide layer of 50% Lu and 50% Pm", "family": "dipole layers between amorphous silica and largely crystalline hafnia", "design": {"dopant": "Lu", "codopant": "Pm", "share": 50}, "added_cations_1e14_per_cm2": {"Lu": 3.63, "Pm": 3.63}, "method": "Learned potentials made this structure. NEP89 quenched the two films, and PET-MAD relaxed them, and then, with every mass set to 25 u, melted the middle of the stack at 5000 K, held it at 3200 K for 4.5 ps, cooled it to 1400 K in 9 ps and then to 100 K, and relaxed it. r²SCAN in our DFT code at 500 eV (PAW, Γ point, dipole correction) then relaxed it for up to 12 steps, towards 0.12 eV/Å. Atoms tagged 0 stayed where the potentials put them, and those tagged 2 moved as one body. The undoped stacks' and crystalline oxides' values were calculated beforehand in our DFT code, with the same PAW files. A threshold shift is the vacuum step of a blank, which is the same stack with a layer of HfO₂, less this stack's. The learned potential is poor for open 4f shells, so it melted La in place of Pm, and only the DFT relaxation tells the two apart. There Pm is trivalent, with its 4f electrons held in the core, so their levels are left out of the gap.", "check_against_measurements": "This method missed its check: for six elements, differences between mean shifts were 0.32 V off, where 0.25 was allowed and predicting no change gives 0.44. That supports a large change's direction, and not its size. The other quantities are unchecked. No measured shift was compared for Lu. No measured shift was compared for Pm.", "limits": "There is no silicon channel, gate metal or fixed charge, and the layer was put at the interface by hand. The potentials have no explicit long-range electrostatics. PET-MAD's energies favour large dipoles more than r²SCAN's do, so it probably exaggerates differences between layers. The slab's free faces can set its gap. The melt's height is fixed by an assumed volume for each oxide, which the added thickness mostly repeats.", "note": "This is one small glass. Its step scatters from glass to glass by 0.6 to 1.2 V, depending on the layer, so only the mean of many is a prediction. A state's shares are as our DFT code divides it among the atoms, and another division would give other shares.", "caution": "Some of these results are doubtful; see the notes after them.", "zero_of_the_shifts": "The blank only adds HfO₂ to HfO₂, which should shift nothing, yet its vacuum step lies 0.26 ± 0.05 V from that of the stack with no layer, for an unknown cause. So the zero of these shifts is unsure by about that much, and those from the blank were mostly more negative than the measured ones.", "threshold_shift_of_all_cells_V": {"mean": -0.48, "standard_error": 0.073, "cells": 127, "mean_from_the_stack_with_no_layer": -0.215}, "r2SCAN": {"vacuum_step_hafnia_less_silica_eV": -2.546, "slab_gap_eV": 3.656, "highest_filled_state_shares": {"Si": 0.04, "O": 0.95, "Hf": 0.0, "Pm": 0.01, "Lu": 0.0}, "lowest_empty_state_shares": {"Si": 0.0, "O": 0.4, "Hf": 0.6, "Pm": 0.0, "Lu": 0.0}, "threshold_shift_V": 1.142, "largest_force_left_eV_per_angstrom": 0.361, "dopants": {"Lu": {"effective_coordination_number": 4.99, "oxygen_bond_angstrom": 2.174, "share_of_its_oxygens_on_Si": 0.37, "share_of_its_oxygens_on_Hf": 0.63}, "Pm": {"effective_coordination_number": 4.85, "oxygen_bond_angstrom": 2.348, "share_of_its_oxygens_on_Si": 0.43, "share_of_its_oxygens_on_Hf": 0.48}}, "Si_O_Si_bridges": 40, "oxygens_on_one_Si": 16, "O_O_bonds": 0}, "structure_from_the_learned_potentials": {"cell_angstrom": [10.5, 10.5, 29.0], "elements": "Si O Si O O Si Si O Si O O O O Si O Si O O O O Si O Si O O Si Si Si O O O O Si O O Si O O O Si O O O Si O Si O O O O O O O Si Si O O O O O O O Si Si Si O Si O O Si O O O Hf O O O Hf Hf O Hf O O O O O O O O O O Hf O O O Hf O O O Hf O O O O O Hf O O O Hf O Hf O Hf Hf O Hf O O O O O Hf Hf O Hf Hf O O O Hf O Hf Hf O O Hf O O O Hf O Hf Hf O O Pm O O O Pm Pm O O Lu O Lu O O Lu Lu O Pm O", "tags": "00001100011011111111101000011110101011010100110101001100111000000000110012211121221212212221111111212211222122122122121112221111221221122122211111111111111111111111", "positions_angstrom": [[4.75, 7.036, 8.623], [2.42, 5.132, 5.877], [0.911, 1.338, 6.142], [9.968, 1.146, 5.373], [0.6, 3.068, 12.065], [7.197, 5.548, 9.271], [4.015, 5.354, 6.255], [6.361, 6.863, 8.833], [9.177, 10.267, 5.806], [10.226, 7.576, 9.932], [8.152, 0.6, 12.128], [8.077, 5.046, 7.976], [0.033, 4.31, 9.782], [4.049, 0.847, 10.948], [6.239, 4.476, 9.967], [9.401, 6.823, 11.146], [2.503, 4.243, 10.596], [8.115, 6.176, 10.456], [4.508, 0.878, 9.375], [2.014, 8.867, 9.433], [1.556, 4.721, 9.337], [4.184, 5.686, 7.864], [3.002, 8.449, 10.691], [8.884, 2.545, 8.088], [4.571, 6.675, 5.467], [6.017, 2.934, 6.23], [1.333, 4.062, 6.471], [8.313, 1.417, 10.763], [2.103, 7.754, 11.804], [3.038, 8.205, 14.586], [3.757, 9.773, 11.27], [9.097, 10.41, 7.446], [9.976, 3.912, 11.253], [2.568, 8.235, 5.486], [5.117, 1.623, 11.867], [8.727, 3.839, 7.115], [9.161, 7.728, 12.469], [7.055, 1.248, 9.741], [7.56, 3.459, 6.025], [5.61, 10.259, 16.113], [10.188, 4.301, 6.478], [9.117, 3.285, 14.952], [1.618, 2.688, 5.636], [0.97, 7.788, 8.839], [1.637, 6.284, 8.936], [2.203, 3.07, 11.762], [4.386, 8.223, 7.563], [8.62, 3.018, 11.143], [6.209, 0.022, 7.482], [9.616, 0.871, 9.912], [0.701, 8.116, 7.304], [10.209, 9.089, 5.286], [7.002, 4.206, 13.558], [1.456, 5.525, 16.238], [6.171, 10.5, 5.852], [0.667, 1.459, 7.742], [9.904, 5.397, 11.994], [0.624, 6.367, 15.126], [4.106, 7.394, 10.066], [5.818, 1.536, 5.391], [7.659, 10.104, 5.276], [1.819, 3.884, 7.992], [4.148, 8.184, 5.94], [5.887, 1.155, 8.592], [1.2, 8.951, 6.0], [4.926, 4.071, 5.838], [9.696, 1.158, 8.332], [5.078, 9.391, 5.351], [0.919, 4.001, 16.307], [4.4, 7.793, 15.278], [1.77, 10.483, 6.012], [5.759, 2.565, 7.801], [4.364, 5.072, 18.472], [4.291, 2.544, 23.3], [0.29, 9.548, 21.711], [6.603, 4.464, 19.978], [5.63, 8.889, 15.218], [5.454, 9.635, 19.574], [6.957, 7.794, 22.197], [6.802, 7.94, 19.945], [4.293, 6.043, 23.298], [3.148, 0.795, 23.721], [3.941, 0.292, 19.07], [5.59, 7.792, 23.669], [9.165, 2.758, 17.922], [0.293, 6.046, 21.711], [5.541, 9.546, 21.713], [6.36, 9.965, 17.624], [0.338, 4.294, 23.666], [8.067, 2.544, 21.908], [8.069, 6.044, 21.906], [2.625, 7.765, 18.341], [10.385, 9.419, 14.287], [4.073, 0.153, 16.33], [4.066, 7.497, 16.886], [5.471, 6.247, 19.625], [3.237, 2.588, 17.601], [1.423, 0.761, 20.135], [8.397, 4.294, 23.719], [0.107, 5.866, 19.583], [5.538, 2.545, 21.712], [3.149, 7.795, 23.72], [3.007, 5.235, 15.872], [9.62, 7.707, 19.668], [0.288, 2.543, 21.708], [9.542, 2.543, 23.296], [3.146, 4.295, 23.724], [1.569, 7.706, 20.053], [5.588, 4.293, 23.669], [9.545, 9.543, 23.299], [9.192, 5.871, 17.982], [9.542, 6.043, 23.296], [0.341, 0.795, 23.668], [0.146, 2.538, 19.616], [1.706, 4.294, 22.195], [2.819, 9.545, 21.909], [0.065, 9.705, 19.664], [5.541, 6.044, 21.712], [1.402, 9.319, 17.864], [0.649, 1.427, 17.94], [8.662, 7.974, 16.207], [8.399, 0.796, 23.723], [4.293, 9.544, 23.298], [6.956, 0.794, 22.198], [5.228, 6.45, 14.85], [8.001, 0.947, 18.283], [5.113, 5.298, 16.482], [6.687, 0.682, 19.984], [2.816, 2.545, 21.91], [2.82, 6.043, 21.909], [7.868, 4.303, 18.349], [5.589, 0.796, 23.67], [1.705, 0.794, 22.194], [8.202, 7.645, 18.152], [1.389, 6.245, 17.759], [8.068, 9.545, 21.915], [1.707, 7.794, 22.195], [1.429, 4.224, 20.015], [8.398, 7.791, 23.723], [0.34, 7.796, 23.667], [6.955, 4.294, 22.195], [6.674, 2.513, 17.954], [2.574, 0.793, 17.535], [10.335, 2.265, 16.172], [9.03, 9.589, 18.258], [8.978, 0.706, 16.255], [4.741, 2.711, 19.344], [1.585, 1.373, 15.624], [9.373, 4.254, 19.879], [7.193, 4.642, 16.362], [8.164, 9.612, 13.711], [8.652, 5.503, 14.545], [6.516, 0.728, 15.212], [2.621, 1.65, 11.105], [10.178, 9.453, 16.339], [9.327, 0.924, 19.871], [2.925, 3.115, 15.28], [3.04, 3.425, 13.096], [6.574, 6.347, 17.951], [1.229, 7.904, 13.643], [6.957, 2.814, 15.193], [4.963, 3.511, 15.593], [5.466, 3.874, 11.947], [4.225, 7.896, 19.559]]}, "structure_after_r2SCAN": {"cell_angstrom": [10.5, 10.5, 29.0], "elements": "Si O Si O O Si Si O Si O O O O Si O Si O O O O Si O Si O O Si Si Si O O O O Si O O Si O O O Si O O O Si O Si O O O O O O O Si Si O O O O O O O Si Si Si O Si O O Si O O O Hf O O O Hf Hf O Hf O O O O O O O O O O Hf O O O Hf O O O Hf O O O O O Hf O O O Hf O Hf O Hf Hf O Hf O O O O O Hf Hf O Hf Hf O O O Hf O Hf Hf O O Hf O O O Hf O Hf Hf O O Pm O O O Pm Pm O O Lu O Lu O O Lu Lu O Pm O", "tags": "00001100011011111111101000011110101011010100110101001100111000000000110012211121221212212221111111212211222122122122121112221111221221122122211111111111111111111111", "positions_angstrom": [[4.75, 7.036, 8.623], [2.42, 5.132, 5.877], [0.911, 1.338, 6.142], [9.968, 1.146, 5.373], [0.665, 3.125, 12.009], [7.169, 5.528, 9.245], [4.015, 5.354, 6.255], [6.361, 6.863, 8.833], [9.177, 10.267, 5.806], [10.212, 7.618, 9.919], [8.144, 0.697, 12.117], [8.077, 5.046, 7.976], [0.052, 4.355, 9.736], [4.045, 0.867, 10.918], [6.192, 4.478, 9.935], [9.373, 6.834, 11.076], [2.55, 4.276, 10.518], [8.115, 6.146, 10.412], [4.506, 0.848, 9.355], [2.014, 8.896, 9.392], [1.574, 4.753, 9.299], [4.184, 5.686, 7.864], [3.023, 8.483, 10.62], [8.884, 2.545, 8.088], [4.571, 6.675, 5.467], [6.017, 2.934, 6.23], [1.333, 4.062, 6.471], [8.324, 1.453, 10.729], [2.128, 7.678, 11.664], [3.197, 8.38, 14.353], [3.737, 9.793, 11.27], [9.097, 10.41, 7.446], [10.014, 3.931, 11.198], [2.568, 8.235, 5.486], [5.1, 1.666, 11.822], [8.727, 3.839, 7.115], [9.033, 7.685, 12.433], [7.063, 1.263, 9.724], [7.56, 3.459, 6.025], [5.772, 10.465, 15.748], [10.188, 4.301, 6.478], [9.457, 3.606, 14.513], [1.618, 2.688, 5.636], [0.97, 7.788, 8.839], [1.656, 6.312, 8.927], [2.255, 3.108, 11.654], [4.386, 8.223, 7.563], [8.672, 3.049, 11.067], [6.209, 0.022, 7.482], [9.622, 0.86, 9.909], [0.701, 8.116, 7.304], [10.209, 9.089, 5.286], [7.177, 4.337, 13.234], [1.73, 5.662, 15.85], [6.171, 10.5, 5.852], [0.667, 1.459, 7.742], [9.95, 5.442, 11.917], [0.788, 6.404, 14.767], [4.143, 7.434, 10.057], [5.818, 1.536, 5.391], [7.659, 10.104, 5.276], [1.819, 3.884, 7.992], [4.148, 8.184, 5.94], [5.887, 1.155, 8.592], [1.2, 8.951, 6.0], [4.926, 4.071, 5.838], [9.696, 1.158, 8.332], [5.078, 9.391, 5.351], [1.231, 4.157, 16.157], [4.635, 7.951, 14.872], [1.77, 10.483, 6.012], [5.759, 2.565, 7.801], [4.775, 5.235, 18.019], [4.656, 2.865, 22.788], [0.656, 9.868, 21.2], [6.969, 4.766, 19.506], [5.819, 9.094, 14.835], [5.793, 9.923, 19.113], [7.322, 8.115, 21.686], [7.16, 8.228, 19.479], [4.659, 6.363, 22.787], [3.513, 1.115, 23.21], [4.324, 0.671, 18.785], [5.955, 8.113, 23.158], [9.5, 3.076, 17.491], [0.658, 6.367, 21.2], [5.907, 9.867, 21.202], [6.62, 10.19, 17.194], [0.703, 4.614, 23.155], [8.432, 2.865, 21.397], [8.435, 6.365, 21.395], [2.949, 8.013, 17.848], [10.533, 9.643, 13.914], [4.24, 0.295, 16.112], [4.424, 7.546, 16.474], [5.805, 6.534, 19.115], [3.438, 2.822, 17.336], [1.833, 1.118, 19.573], [8.763, 4.615, 23.208], [0.466, 6.214, 19.09], [5.904, 2.866, 21.201], [3.515, 8.116, 23.209], [3.263, 5.368, 15.419], [10.022, 8.089, 19.137], [0.653, 2.864, 21.197], [9.908, 2.864, 22.784], [3.512, 4.616, 23.213], [1.986, 7.86, 19.569], [5.954, 4.614, 23.157], [9.911, 9.864, 22.788], [9.527, 6.206, 17.513], [9.907, 6.364, 22.785], [0.706, 1.116, 23.157], [0.474, 2.9, 19.12], [2.071, 4.615, 21.684], [3.185, 9.866, 21.398], [0.327, 10.12, 19.151], [5.907, 6.364, 21.2], [1.716, 9.539, 17.438], [0.726, 1.397, 17.516], [8.925, 8.403, 15.773], [8.765, 1.117, 23.212], [4.658, 9.865, 22.787], [7.321, 1.115, 21.686], [5.467, 6.647, 14.35], [8.324, 1.29, 17.861], [5.418, 5.485, 16.004], [7.017, 1.017, 19.499], [3.182, 2.866, 21.399], [3.185, 6.364, 21.398], [8.209, 4.656, 17.872], [5.955, 1.117, 23.159], [2.071, 1.114, 21.683], [8.532, 7.981, 17.666], [1.731, 6.496, 17.297], [8.433, 9.865, 21.404], [2.073, 8.115, 21.684], [1.76, 4.545, 19.528], [8.764, 8.112, 23.212], [0.705, 8.116, 23.156], [7.32, 4.615, 21.684], [6.998, 2.824, 17.464], [2.811, 1.023, 17.396], [10.577, 2.571, 15.724], [9.274, 9.956, 17.814], [9.094, 1.105, 15.775], [5.202, 2.96, 18.853], [1.772, 1.526, 15.305], [9.719, 4.582, 19.403], [7.49, 4.907, 15.914], [8.25, 9.654, 13.605], [8.782, 5.73, 14.109], [6.616, 0.933, 14.817], [2.61, 1.658, 11.05], [10.534, 10.0, 15.922], [9.638, 1.293, 19.504], [3.234, 3.19, 15.052], [3.174, 3.521, 12.918], [6.932, 6.645, 17.483], [1.355, 8.058, 13.459], [7.324, 2.947, 14.838], [5.271, 3.654, 15.226], [5.483, 3.871, 11.892], [4.585, 8.207, 19.029]]}, "notes_on_the_results": {"known_limit": "Where our DFT code holds a lanthanide's 4f shell in the core, it uses pslibrary's PAW files with an added f projector. That projector was set by agreement with VASP, so a repeat in VASP isn't wholly independent. "}, "run_times": ["melt and quench of 2 cells with the learned potential PET-MAD, 64 runs (164 atoms): 2,799 to 5,466 s each on 4 vCPUs (AMD EPYC, Intel Xeon).", "r²SCAN relaxation in our DFT code, 128 runs (164 atoms): 192 to 1,588 s each on 16 vCPUs (AMD EPYC, Intel Xeon).", "HSE06 single point in our DFT code, 4 runs (164 atoms): 889 to 1,066 s each on 16 vCPUs (Intel Xeon)."]}